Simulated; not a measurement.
{"material": "ZrO2 with Sc on 12.5% of the cation sites and compensating vacancies on 3.12% of the O sites, stress-free", "series": ["Fluorite oxides with 4 Sc on cation sites and 2 anion vacancies, in a cell of 32 formula units, stress-free: the host changes", "ZrO2 with 4 X on cation sites and 2 anion vacancies, in a cell of 32 formula units, stress-free: the element X changes", "ZrO2 with 2n Sc on cation sites and n anion vacancies, in a cell of 32 formula units, stress-free: the number n changes"], "method": "Plane-wave PAW DFT in our DFT code, with static nuclei, in a neutral periodic cell of 32 formula units, Zr28Sc4O62. Structures were searched with the learned potential PET-MAD, which also proposed the steps, and relaxed on r²SCAN+rVV10's forces at the k-point (¼, ¼, ¼). Values in r²SCAN, PBEsol and LDA are each relaxed again in that functional, on its own lattice, and HSE06's are single points on the r²SCAN+rVV10 structures. Energies, gaps and charges are taken on four k-points that include Γ, after a search for lower electronic states, which also tries spin in the main method, and in the others if the gap is narrow. A gap is between the last filled and the first empty level there, a defect's included. The smooth cutoff is centred at 570 eV, or 510 eV in HSE06. The cell's edges are free and its angles held, but for the monoclinic phase's own. The polar phase's long axis is a, its polar and spacer layers alternate along b, and its polar axis is c. Space groups are those of the pure oxides. Each phase was tested for a plateau by relaxing its atoms further, towards 0.001 eV/Å, and then its cell if they moved, and any fall of over 0.5 meV per formula unit was kept. The cations are in one fixed quasi-random arrangement. Coordinations are Hoppe's effective ones, with their weighted bond lengths. PET-MAD tried each compensating vacancy or guest anion on each site in turn, separately in each stress-free phase. With several such vacancies that reaches only a few of their arrangements, so a phase's lowest one may lie several to tens of meV per formula unit under the one that is given. The search for the tetragonal phase leans against forms in which Hf and Zr lose their eighth bond, and of two searches for a sevenfold phase, one that keeps it whole is preferred to one that half collapses. Two cells' levels are lined up by the mean electrostatic potential at their O atoms. There is no vibrational, surface or interface energy.", "known_errors": ["The checks against measurements give mean differences, for r²SCAN+rVV10 unless another method is named. Our marks were set beforehand. A value's is in brackets, and changes between compositions or stresses have to be within 50% of their size, with 80% going the right way.", "The polar phase's lattice constants, against measured ones of HfO2 with Ce, Y or Zr and of ZrO2: 0.6% off on 16 values (mark 1%). This met our marks.", "The HSE06 gap, against a film of Hf0.5Zr0.5O2: 6% too high on 1 value (mark 10%). This met our marks.", "The tetragonal phase's energy over the monoclinic's at 0 K, against the heats of that change in hot HfO2 and ZrO2: 28% too high on 2 values (mark 30%); the change is 98% off. This missed our marks.", "Whether the dopants with which one lab found a high remanent polarisation (Y, La, Sr, Ba, Nd, Sm and Er) favour polar over monoclinic HfO2, at 6.25%, more than those with a low one (Al, Ga, In, Mg, Co and Ni): 42 of 42 pairs go the right way. This met our marks. The order within either group wasn't tested.", "Which way HfO2's phases move with more Y, Sr, Ba, Mg or Ce, against experiment: 5 of 6 go the right way. This met our marks. The wrong one is Mg's.", "Other dopants weren't checked, nor the effects of vacancies or strain.", "VASP's r²SCAN+rVV10 differs by 6% on 23 energies (of 36 meV per formula unit on average).", "In undoped crystals, on 33 energies (of 47 meV per formula unit on average), the differences from the RPA are 6% for r²SCAN+rVV10, 33% for r²SCAN, 13% for PBEsol, 35% for LDA and 50% for HSE06.", "A doped cell's stress-free phases are searched twice, the second time harder. So a lower form may remain.", "Another quasi-random arrangement of the dopants changed 84 energies between phases by 24% on average, and 28 meV per formula unit at most."], "doubts": ["Some of these results are doubtful; see the notes after them."], "energy_over_the_polar_phase_meV_per_formula_unit": {"monoclinic (P2₁/c)": {"r²SCAN+rVV10": -28.2, "r²SCAN": -44.0, "PBEsol": -44.3, "LDA": -27.7, "HSE06": -56.8, "methods_agree_on_the_sign": "yes"}, "antipolar orthorhombic (Pbca)": {"r²SCAN+rVV10": -1.8, "r²SCAN": 0.8, "PBEsol": 0.6, "LDA": 1.9, "HSE06": 3.4, "methods_agree_on_the_sign": "too close to tell"}, "tetragonal (P4₂/nmc)": {"r²SCAN+rVV10": -13.8, "r²SCAN": -6.4, "PBEsol": -11.8, "LDA": -29.6, "HSE06": -5.2, "methods_agree_on_the_sign": "yes"}}, "lowest_of_these": {"r²SCAN+rVV10": "monoclinic", "r²SCAN": "monoclinic", "PBEsol": "monoclinic", "LDA": "tetragonal or monoclinic (within 2 meV)", "HSE06": "monoclinic"}, "r²SCAN+rVV10_over_the_polar_phase_in_two_other_quasi_random_arrangements_searched_once_meV_per_formula_unit": [{"monoclinic": -29.0, "antipolar": -1.2, "tetragonal": -5.3}, {"monoclinic": -37.2, "antipolar": -0.5, "tetragonal": -3.1}], "changes": {"from": "ZrO2, stress-free", "the monoclinic (P2₁/c) phase's energy over the polar phase's, in meV per formula unit": {"r²SCAN+rVV10": 6.0, "r²SCAN": 6.4, "PBEsol": 8.4, "LDA": 11.8, "HSE06": 5.9, "methods_agree_on_the_sign": "yes"}, "the antipolar orthorhombic (Pbca) phase's energy over the polar phase's, in meV per formula unit": {"r²SCAN+rVV10": 12.0, "r²SCAN": 10.8, "PBEsol": 11.8, "LDA": 15.1, "HSE06": 10.8, "methods_agree_on_the_sign": "yes"}, "the tetragonal (P4₂/nmc) phase's energy over the polar phase's, in meV per formula unit": {"r²SCAN+rVV10": -40.6, "r²SCAN": -36.8, "PBEsol": -37.8, "LDA": -39.7, "HSE06": -36.9, "methods_agree_on_the_sign": "yes"}, "the polar phase's gap, in eV": {"r²SCAN+rVV10": -0.34, "r²SCAN": -0.31, "PBEsol": -0.26, "LDA": -0.22, "HSE06": -0.33, "methods_agree_on_the_sign": "yes"}, "the polar phase's last filled and first empty levels, in eV": {"HSE06": [0.06, -0.26]}}, "phases": {"polar orthorhombic (Pca2₁)": {"search": "PET-MAD relaxed 171 starts, of which 170 kept this phase, and r²SCAN+rVV10 refined 18.", "r²SCAN+rVV10": {"a_b_c_A": [5.232, 5.064, 5.102], "volume_per_cation_site_A3": 33.79, "by_element": {"Sc": {"coordination": 6.2, "bond_A": 2.136, "bader_charge_e": 2.12}, "Zr": {"coordination": 6.6, "bond_A": 2.139, "bader_charge_e": 2.68}, "O": {"coordination": 3.4, "bond_A": 2.14, "bader_charge_e": -1.35}}, "mean_anion_shifts_from_fluorite_A": {"tetragonal_along_a": 0.306, "polar_along_c": 0.212, "antipolar_along_c": 0.206}, "rms_shift_from_the_pure_phase_A": 0.19}, "r²SCAN": {"a_b_c_A": [5.251, 5.074, 5.114]}, "PBEsol": {"a_b_c_A": [5.218, 5.053, 5.09]}, "LDA": {"a_b_c_A": [5.148, 5.025, 5.049]}, "gap_eV": {"r²SCAN+rVV10": 4.06, "r²SCAN": 4.09, "PBEsol": 3.61, "LDA": 3.68, "HSE06": 5.19}, "lowest_sites_found": [{"what": "anion vacancy", "bonded_sites": ["Sc", "Zr", "Zr"], "nearest_dopant_A": 2.0, "nearest_vacancy_A": 5.8}, {"what": "anion vacancy", "bonded_sites": ["Sc", "Zr", "Zr"], "nearest_dopant_A": 2.2, "nearest_vacancy_A": 5.8}]}, "monoclinic (P2₁/c)": {"search": "PET-MAD relaxed 171 starts, of which 171 kept this phase, and r²SCAN+rVV10 refined 18.", "r²SCAN+rVV10": {"a_b_c_A": [5.301, 5.152, 5.196], "angles_deg": [90.0, 90.0, 99.3], "volume_per_cation_site_A3": 35.01, "by_element": {"Sc": {"coordination": 6.1, "bond_A": 2.124, "bader_charge_e": 2.11}, "Zr": {"coordination": 6.5, "bond_A": 2.134, "bader_charge_e": 2.67}, "O": {"coordination": 3.4, "bond_A": 2.135, "bader_charge_e": -1.34}}}, "r²SCAN": {"a_b_c_A": [5.323, 5.168, 5.201], "angles_deg": [90.0, 90.0, 99.4]}, "PBEsol": {"a_b_c_A": [5.292, 5.144, 5.185], "angles_deg": [90.0, 90.0, 99.6]}, "LDA": {"a_b_c_A": [5.241, 5.102, 5.152], "angles_deg": [90.0, 90.0, 99.6]}, "gap_eV": {"r²SCAN+rVV10": 3.83, "r²SCAN": 3.88, "PBEsol": 3.43, "LDA": 3.39, "HSE06": 4.93}, "last_filled_and_first_empty_levels'_shifts_from_the_polar_phase_eV": {"HSE06": [0.03, -0.23]}, "lowest_sites_found": [{"what": "anion vacancy", "bonded_sites": ["Sc", "Zr", "Zr"], "nearest_dopant_A": 2.0, "nearest_vacancy_A": 3.9}, {"what": "anion vacancy", "bonded_sites": ["Sc", "Zr", "Zr"], "nearest_dopant_A": 2.1, "nearest_vacancy_A": 3.9}]}, "antipolar orthorhombic (Pbca)": {"search": "PET-MAD relaxed 171 starts, of which 171 kept this phase, and r²SCAN+rVV10 refined 18.", "r²SCAN+rVV10": {"a_b_c_A": [5.219, 5.043, 5.11], "volume_per_cation_site_A3": 33.62, "by_element": {"Sc": {"coordination": 6.4, "bond_A": 2.14, "bader_charge_e": 2.12}, "Zr": {"coordination": 6.6, "bond_A": 2.14, "bader_charge_e": 2.68}, "O": {"coordination": 3.4, "bond_A": 2.141, "bader_charge_e": -1.35}}}, "r²SCAN": {"a_b_c_A": [5.23, 5.056, 5.123]}, "PBEsol": {"a_b_c_A": [5.206, 5.033, 5.098]}, "LDA": {"a_b_c_A": [5.163, 4.997, 5.057]}, "gap_eV": {"r²SCAN+rVV10": 4.11, "r²SCAN": 4.14, "PBEsol": 3.64, "LDA": 3.63, "HSE06": 5.22}, "last_filled_and_first_empty_levels'_shifts_from_the_polar_phase_eV": {"HSE06": [-0.1, -0.07]}, "lowest_sites_found": [{"what": "anion vacancy", "bonded_sites": ["Sc", "Zr", "Zr"], "nearest_dopant_A": 2.1, "nearest_vacancy_A": 4.7}, {"what": "anion vacancy", "bonded_sites": ["Sc", "Zr", "Zr"], "nearest_dopant_A": 2.0, "nearest_vacancy_A": 4.7}]}, "tetragonal (P4₂/nmc)": {"search": "PET-MAD relaxed 171 starts, of which 171 kept this phase, and r²SCAN+rVV10 refined 18.", "r²SCAN+rVV10": {"a_b_c_A": [5.149, 5.077, 5.075], "volume_per_cation_site_A3": 33.17, "by_element": {"Sc": {"coordination": 6.3, "bond_A": 2.152, "bader_charge_e": 2.12}, "Zr": {"coordination": 6.9, "bond_A": 2.159, "bader_charge_e": 2.69}, "O": {"coordination": 3.5, "bond_A": 2.159, "bader_charge_e": -1.35}}, "rms_shift_from_the_pure_phase_A": 0.15, "share_of_Hf_and_Zr_with_eight_bonds_of_those_that_vacancies_allow": 1}, "r²SCAN": {"a_b_c_A": [5.174, 5.091, 5.089]}, "PBEsol": {"a_b_c_A": [5.131, 5.065, 5.063]}, "LDA": {"a_b_c_A": [5.068, 5.024, 5.021]}, "gap_eV": {"r²SCAN+rVV10": 4.44, "r²SCAN": 4.45, "PBEsol": 3.88, "LDA": 3.85, "HSE06": 5.59}, "last_filled_and_first_empty_levels'_shifts_from_the_polar_phase_eV": {"HSE06": [-0.12, 0.27]}, "lowest_sites_found": [{"what": "anion vacancy", "bonded_sites": ["Sc", "Zr", "Zr", "Zr"], "nearest_dopant_A": 2.1, "nearest_vacancy_A": 5.7}, {"what": "anion vacancy", "bonded_sites": ["Sc", "Sc", "Zr", "Zr"], "nearest_dopant_A": 2.1, "nearest_vacancy_A": 5.7}]}, "non-polar orthorhombic (Pbcn)": {"search": "PET-MAD relaxed 403 starts, of which 35 kept this phase, and r²SCAN+rVV10 refined 3.", "not_found": "In r²SCAN+rVV10 it relaxed to a structure nearer to the tetragonal phase. It ended 0.13 Å rms from the pure tetragonal phase, with 0 atoms over 0.7 Å from its sites, and 7% of the way to the antipolar phase. That end lies at +0.8 meV per formula unit from the polar phase."}}, "r²SCAN+rVV10_structure_of_the_polar_phase": {"cell_A": [[10.463, 0.0, 0.0], [0.0, 10.128, 0.0], [0.0, 0.0, 10.204]], "fractional_positions": {"Sc": "0.0192 0.0044 0.9991; 0.2272 0.5186 0.2695; 0.5121 0.5111 0.4960; 0.4884 0.7300 0.7303", "Zr": "0.0160 0.0092 0.4938; 0.9884 0.2414 0.2446; 0.9840 0.2378 0.7458; 0.0147 0.5007 0.0020; 0.0114 0.5048 0.5036; 0.9840 0.7409 0.2467; 0.9846 0.7450 0.7512; 0.2436 0.0104 0.2476; 0.2350 0.0048 0.7423; 0.2569 0.2351 0.9852; 0.2654 0.2448 0.4991; 0.2371 0.5114 0.7490; 0.2431 0.7398 0.0094; 0.2631 0.7428 0.5013; 0.5162 0.0252 0.0259; 0.5138 0.0002 0.5059; 0.5106 0.2530 0.2747; 0.4886 0.2453 0.7506; 0.5104 0.5164 0.9919; 0.4859 0.7391 0.2479; 0.7453 0.0020 0.2542; 0.7296 0.0032 0.7545; 0.7680 0.2423 0.9964; 0.7657 0.2407 0.5010; 0.7309 0.5100 0.2438; 0.7323 0.5089 0.7460; 0.7643 0.7417 0.9919; 0.7640 0.7389 0.4987", "O": "0.1444 0.1326 0.1200; 0.1202 0.1433 0.3684; 0.1335 0.1420 0.6192; 0.1184 0.1416 0.8690; 0.0985 0.3886 0.1665; 0.1733 0.4072 0.4315; 0.0694 0.4079 0.6795; 0.1850 0.4094 0.9245; 0.1280 0.6358 0.1312; 0.1099 0.6426 0.3797; 0.1348 0.6446 0.6296; 0.1069 0.6366 0.8797; 0.0910 0.8893 0.1621; 0.1813 0.9070 0.4130; 0.0713 0.9038 0.6623; 0.1805 0.8944 0.9038; 0.3903 0.1640 0.1325; 0.3714 0.1115 0.3771; 0.3873 0.1118 0.6276; 0.3669 0.0913 0.8844; 0.4097 0.3611 0.4022; 0.3173 0.3409 0.6766; 0.4224 0.3515 0.9202; 0.3774 0.6100 0.1251; 0.3612 0.6219 0.3723; 0.3804 0.6005 0.6210; 0.3622 0.6407 0.8759; 0.3510 0.8806 0.1184; 0.4249 0.8519 0.4085; 0.3282 0.8485 0.6647; 0.6452 0.1427 0.1337; 0.6210 0.1340 0.3862; 0.6377 0.1410 0.6335; 0.6118 0.1471 0.8862; 0.5603 0.4105 0.1628; 0.6646 0.3869 0.3998; 0.5707 0.4011 0.6656; 0.6785 0.4074 0.9207; 0.6312 0.6467 0.1187; 0.6148 0.6421 0.3678; 0.6347 0.6370 0.6165; 0.6128 0.6438 0.8671; 0.5744 0.9143 0.1883; 0.6827 0.9042 0.4294; 0.5693 0.9031 0.6745; 0.6511 0.9023 0.9309; 0.8926 0.1056 0.1252; 0.8689 0.1093 0.3755; 0.8850 0.1042 0.6229; 0.8607 0.1086 0.8722; 0.8273 0.3490 0.1680; 0.9274 0.3433 0.4207; 0.8221 0.3459 0.6688; 0.9337 0.3390 0.9224; 0.8828 0.6057 0.1233; 0.8609 0.6029 0.3744; 0.8853 0.6102 0.6262; 0.8623 0.6044 0.8742; 0.8222 0.8413 0.1696; 0.9288 0.8457 0.4168; 0.8171 0.8415 0.6768; 0.9211 0.8473 0.9202"}}, "notes_on_the_results": {"doubts": ["The cell that is listed as the polar phase is strongly distorted, and lies 25% of the way to the tetragonal phase. The other energies count from it."]}, "run_times": ["one phase's search with PET-MAD, and its r²SCAN+rVV10 relaxations in our DFT code, 12 runs (94 atoms): 1,050 to 1,535 s each on 4 vCPUs (AMD EPYC).", "one phase's search with PET-MAD, and its r²SCAN+rVV10 relaxations in our DFT code, 8 runs (94 atoms): 1,064 to 2,998 s each on 8 vCPUs (AMD EPYC, Intel Xeon).", "tighter r²SCAN+rVV10 relaxations of the phases in our DFT code, 12 runs (94 atoms): 52 to 320 s each on 8 vCPUs (AMD EPYC, Intel Xeon).", "r²SCAN+rVV10 single points in our DFT code, with a search for lower electronic states and Bader charges (94 atoms): 424 s on 16 vCPUs (AMD EPYC).", "the phases, bands and saddle relaxed again in r²SCAN, in our DFT code, with steps from PET-MAD (94 atoms): 677 s on 8 vCPUs (AMD EPYC).", "tighter r²SCAN relaxations of the phases in our DFT code (94 atoms): 250 s on 8 vCPUs (Intel Xeon).", "r²SCAN single points in our DFT code, with a search for lower electronic states (94 atoms): 162 s on 16 vCPUs (AMD EPYC).", "the phases, bands and saddle relaxed again in PBEsol, in our DFT code, with steps from PET-MAD (94 atoms): 469 s on 8 vCPUs (AMD EPYC).", "tighter PBEsol relaxations of the phases in our DFT code (94 atoms): 122 s on 8 vCPUs (AMD EPYC).", "PBEsol single points in our DFT code, with a search for lower electronic states (94 atoms): 46 s on 16 vCPUs (AMD EPYC).", "the phases, bands and saddle relaxed again in LDA, in our DFT code, with steps from PET-MAD (94 atoms): 351 s on 8 vCPUs (AMD EPYC).", "tighter LDA relaxations of the phases in our DFT code (94 atoms): 152 s on 8 vCPUs (AMD EPYC).", "LDA single points in our DFT code, with a search for lower electronic states (94 atoms): 26 s on 16 vCPUs (AMD EPYC).", "HSE06 single points in our DFT code, with a search for lower electronic states (94 atoms): 48 s on one H200.", "r²SCAN+rVV10 single points in our DFT code, with a search for lower electronic states, 2 runs (94 atoms): 66 to 69 s each on 16 vCPUs (AMD EPYC)."]}